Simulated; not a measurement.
{"formula": "BaGa4O7", "space_group": "Pmn2_1", "property": "point defect", "of": {"defect": "K on Ba's site"}, "method": {"name": "HSE06 supercell at one k-point, with the atoms held where r²SCAN left them after a search in PBEsol, and corrected for its size", "program": "VASP 6.6.1, with our DFT code for the band gap and the permittivities, and pydefect 0.10.1 for the correction", "known_error": "Only two deep acceptors' levels were checked, which were 0.06 and 0.13 eV deeper than measured; it binds localised holes less deeply than our study in r²SCAN, by up to 2 eV in the widest gaps."}, "notes": ["Charges from +1 to −1 were calculated, in a supercell of 96 atoms whose images lie 10.5 Å apart. There, at one mean-value k-point, away from Γ, VASP relaxed ten defect structures with PBEsol, and then, with r²SCAN, the best at each charge that the defect held. A relaxation stops, often at its first step in the second functional, once it is predicted to gain under 4 meV more in the first or 8 meV in the second, and that gain is counted. One that runs out of steps may have up to 50 meV left. The size correction (after Kumagai and Oba) uses a static permittivity of 10.8 to 15.2 by axis.", "Only the nearest neighbours are listed, so longer bonds may be left out.", "The remaining notes are on the crystal's structure and ground state.", "The gap in r²SCAN is typically 20 to 30% too narrow, by our tests."], "caution": "Some of these results are doubtful; see the notes after them.", "structure": {"cell": {"a": 13.109, "b": 5.237, "c": 4.985}, "sites": [["Ba", "2a", 0, 0.1772, 0], ["Ga", "4b", 0.1172, 0.6782, 0.4955], ["Ga", "4b", 0.249, 0.1871, 0.4841], ["O", "2a", 0, 0.8244, 0.3799], ["O", "4b", 0.1265, 0.7232, 0.8597], ["O", "4b", 0.1282, 0.3399, 0.4109], ["O", "4b", 0.2319, 0.8505, 0.3551]], "relaxed_in": "r²SCAN", "starting_structure": "a calculated one from the Alexandria database"}, "values": {"host_band_gap_eV": 4.58, "stable_charges": [0, -1], "further_charges_may_be_stable": true, "transition_levels": [{"charges": "0/-1", "above_valence_band_eV": 0.82, "below_conduction_band_eV": 3.76}]}, "ground_state": {"method": "r²SCAN", "program": "our DFT code", "energy_above_hull_meV_per_atom": 37, "magnetic_order": "none"}, "notes_on_the_results": {"notes": ["VASP then ran HSE06 on three of the defect's structures and on the perfect cell, with the atoms held. Those are the states that were stable in r²SCAN or might become so, and the hybrid hasn't tested any other charge. The valence-band top is the perfect cell's highest level, moved by r²SCAN's step from its k-point to the true top, and the gap of 4.6 eV is HSE06's by our DFT code.", "As the Fermi level rises through the gap, the defect's charge goes from 0 to −1. (0/−1) lies 0.82 eV above the valence-band top and 3.76 eV below the conduction-band bottom. No positive state was found to be stable in the gap (but no starting structure put a second hole into the first one's distortion).", "Counting from the valence-band top, the study from r²SCAN's energies, in the same gap, has (0/−1) at 1.39 eV. That study's energy at a charge of 0 isn't plain r²SCAN's, whose self-interaction tends to spread a carrier. The trapped hole's energy is taken from its orbital, as calculated in the same structure without that carrier.", "At a charge of −1, it has 4 O at 2.73 to 3.32 Å, where Ba had 6 O at 2.65 to 3.38 Å (of which 2 O are now 3.35 Å away). At a charge of 0, with one unpaired electron and 80% of the atoms' spin on one O, it has 5 O at 2.80 to 3.08 Å, where Ba had 5 O at 2.65 to 2.98 Å (of which 2 O are now 3.47 Å away), and lies 0.3 Å off the site.", "With self-interaction taken out, the study in r²SCAN traps a hole 1.39 eV from the valence-band top, at a charge of 0. Methods can differ by half an eV or more on such a carrier, even on one structure.", "HSE06 often makes so wide a gap too narrow, by a few tenths of an eV or, in the widest, by over 2 eV, so levels may lie further from one edge or both than is given, and one just inside the true gap may be missed.", "The remaining notes are on the crystal's structure and ground state.", "The crystal lies 37 meV per atom above another structure of this formula, one built by analogy with a form of BaFe₄O₇, in space group P6_3/m."]}, "run_times": {"this_property": ["Our DFT code, r²SCAN single point (24 atoms, 32 k-points): 17 s on 4 vCPUs (AMD EPYC).", "Our DFT code, HSE06 single point (24 atoms, 18 k-points): 84 s on 16 vCPUs (AMD EPYC).", "Our DFT code, r²SCAN single point with band energies (24 atoms, 64 k-points, bands at 4 k-points): 24 s on 4 vCPUs (AMD EPYC).", "Our DFT code, r²SCAN DFPT Γ-point phonons, permittivity and Born charges with their ground state (24 atoms, 32 k-points, further k-points of its own for the field's response): 2.0 min on 16 vCPUs (AMD EPYC).", "pydefect, finite-size charge corrections, 21 runs: 2 to 5 s each on 4 vCPUs (AMD EPYC), summing to 67 s.", "Its runs, timed or not, include those on the perfect crystal, and the semilocal search for the defect's structures."]}}